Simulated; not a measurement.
{"formula": "Sr3B2N4", "space_group": "Immm", "property": "refractive index and optical absorption", "method": {"name": "r²SCAN by independent particles, moved to HSE06's gap, without excitons, local fields, phonons or spin–orbit coupling", "program": "dft", "known_error": "In our tests on 54 crystals with direct gaps over 1.2 eV, it missed the refractive index measured below the gap by 3% on average, while Abbe numbers were about a quarter too high, and absorption near the edge was often only half the measured."}, "notes": ["Local fields, which are strong in a molecule or a molecular ion, would lower the index most along its bonds, and can halve the birefringence.", "The onsets share the error of HSE06's gap. In our tests on 150 semiconductors to which it gave 1 to 4 eV, HSE06 missed the measured gap by 0.3 eV on average, and was up to about 1 eV too narrow in ionic ones.", "The remaining notes are on the crystal's structure and ground state.", "The gap in r²SCAN is typically 20 to 30% too narrow, by our tests."], "caution": "Some of these results are doubtful; see the notes after them.", "values": {"refractive_index_at_long_wavelengths": 1.99, "electronic_permittivity": 3.96, "refractive_index_at_589_nm": 2.05, "refractive_index_at_589_nm_by_polarisation": {"along a": 1.94, "along b": 1.96, "along c": 2.25}, "birefringence_at_long_wavelengths": 0.261, "birefringence_at_589_nm": 0.309, "abbe_number": null, "onset_of_direct_absorption_at_1_per_μm_eV": 3.09, "onset_above_band_gap_eV": 0.59, "onset_of_direct_absorption_at_10_per_μm_eV": 4.23, "direct_absorption_at_589_nm_per_μm": 0, "efficiency_of_an_ideal_solar_cell_0.5_μm_thick_by_direct_absorption_percent": 2.8}, "structure": {"cell": {"a": 3.79, "b": 6.805, "c": 11.191}, "sites": [["Sr", "2a", 0, 0, 0], ["Sr", "4j", 0.5, 0, 0.2989], ["B", "4h", 0, 0.2206, 0.5], ["N", "8l", 0, 0.2477, 0.3815]], "relaxed_in": "r²SCAN", "starting_structure": "a calculated one from the Open Quantum Materials Database"}, "ground_state": {"method": "r²SCAN", "program": "dft", "energy_above_hull_meV_per_atom": 52, "magnetic_order": "none"}, "notes_on_the_results": {"notes": ["Every transition is moved up by 0.70 eV, which makes the least direct gap 2.77 eV, as in HSE06. The band gap in HSE06 is 2.50 eV, and without phonons nothing is absorbed between the two.", "The transition across r²SCAN's least direct gap, at Γ, is forbidden or nearly so: its Kane energy 2|p|²/m is under 0.01 eV. The first transition at that point whose mean Kane energy is 1 eV or more lies 1.80 eV higher.", "Direct absorption that is under 1 per μm, but can still matter in a thick piece, begins at the least direct gap of 2.77 eV.", "Some polarisation reaches 1 per μm at 2.93 eV, but from 3.80 to 3.96 eV none does, and only at 4.22 eV do they all. By axis, it is first reached at 4.22 eV along a, 2.93 eV along b and 3.97 eV along c. In between, the strongest absorption falls back to 0.70 per μm, at 3.91 eV.", "Up to 10 eV, the mean ε₂, smoothed by 0.1 eV, has peaks of 2.3 at 4.8 eV and 5.8 at 7.3 eV.", "The mean index rises by 0.0512 from 656 to 486 nm, for an Abbe number of 20.6, which doesn't count, since with phonons the crystal would absorb some of that light across its indirect gap.", "Sunlight (AM1.5G) offers 6.2 mA/cm² above the band gap of 2.50 eV, of which a film 500 nm thick on a mirror, with no reflection at its front, absorbs 1.4 by direct transitions. With only the radiative loss of a perfect absorber with that gap, a film's efficiency would be 2.8%.", "A weaker band lies below the main absorption, and the onset at 1 per μm may be either's.", "The remaining notes are on the crystal's structure and ground state.", "The crystal lies 52 meV per atom above another structure of this formula, one from OQMD in space group P2_12_12_1."]}, "run_times": {"this_property": ["HSE06 single point with band energies (9 atoms, 72 k-points, bands at 3 k-points): 11 s on 16 vCPUs (AMD EPYC).", "r²SCAN single point with independent-particle optics (9 atoms, 120 k-points, 60-point k-mesh for the optics, 74 bands, k·p interpolation between the k-points): 37 s on 4 vCPUs (AMD EPYC).", "r²SCAN single point with independent-particle optics (9 atoms, 120 k-points, 1 k-point for the optics, 29 empty bands): 7 s on 4 vCPUs (AMD EPYC).", "Together these used 5.9 vCPU-minutes."]}}